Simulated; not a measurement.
{"series": "The ions of PtMe3X, in the gas", "what_changes": "the ligand X", "about": "These values are gathered from the members' own records, and the series may have further members that aren't given here. A pair of members is compared in the methods that have both. The methods disagree on it if two put it in opposite orders, each by more than any stated margin, and it's otherwise too close to tell if one is within that margin. Signs are counted likewise. A percentage is null where the mean size is within the margin. Agreement between methods doesn't show that they're right.", "quantities": [{"quantity": "the vertical ionisation energy, in eV", "methods_and_checks": ["Single points in PySCF, in a triple-zeta basis with diffuse functions (quadruple zeta for CCSD(T)), on ωB97X-D3(BJ) structures, with a shared spin–orbit shift and, unless the value is vertical, zero-point energy. A member may never have been made. The check that follows covers only the members that are marked as within it. On 24 measured vertical ionisation energies of transition metals' compounds (d⁰ and d¹⁰ halides and oxides, metallocenes and two carbonyls), ωB97M-V is off by a mean of 0.22 eV (2.3%), which passes the limit of 5% that was set beforehand, as do its trends."], "members": [{"member": "PtCpMe3 (X = Cp)", "ωB97M-V": 8.02, "PBE0-D3(BJ)": 7.86, "r²SCAN-D4": 7.73, "B2GP-PLYP-D3(BJ)": 7.96}, {"member": "Pt(MeCp)Me3 (X = MeCp, methylcyclopentadienyl)", "ωB97M-V": 7.9, "PBE0-D3(BJ)": 7.73, "r²SCAN-D4": 7.6, "B2GP-PLYP-D3(BJ)": 7.85}, {"member": "PtHMe3 (X = H)", "ωB97M-V": 8.45, "PBE0-D3(BJ)": 8.24, "r²SCAN-D4": 8.14, "B2GP-PLYP-D3(BJ)": 8.31, "CCSD(T)": 8.41}, {"member": "PtMe3(NH2) (X = NH2, amido)", "ωB97M-V": 8.35, "PBE0-D3(BJ)": 8.21, "r²SCAN-D4": 8.13, "B2GP-PLYP-D3(BJ)": 8.32, "CCSD(T)": 8.41}, {"member": "PtMe3(OH) (X = OH, hydroxo)", "ωB97M-V": 8.78, "PBE0-D3(BJ)": 8.6, "r²SCAN-D4": 8.44, "B2GP-PLYP-D3(BJ)": 8.78, "CCSD(T)": 8.9}], "agreement": {"margin": 0.05, "all methods": {"on_each_member's_sign": {"agree": 5, "disagree": 0}, "on_each_pair's_order": {"agree": 9, "disagree": 0, "too_close_to_tell": 1}}, "PBE0-D3(BJ) against ωB97M-V": {"on_each_member's_sign": {"agree": 5, "disagree": 0}, "on_each_pair's_order": {"agree": 9, "disagree": 0, "too_close_to_tell": 1}, "mean_difference": -0.172, "mean_absolute_difference_as_percent_of_the_mean_size": 2.1, "mean_absolute_difference_in_changes_between_members_as_percent_of_their_mean_size": 7.3}, "r²SCAN-D4 against ωB97M-V": {"on_each_member's_sign": {"agree": 5, "disagree": 0}, "on_each_pair's_order": {"agree": 9, "disagree": 0, "too_close_to_tell": 1}, "mean_difference": -0.292, "mean_absolute_difference_as_percent_of_the_mean_size": 3.5, "mean_absolute_difference_in_changes_between_members_as_percent_of_their_mean_size": 11.9}, "B2GP-PLYP-D3(BJ) against ωB97M-V": {"on_each_member's_sign": {"agree": 5, "disagree": 0}, "on_each_pair's_order": {"agree": 9, "disagree": 0, "too_close_to_tell": 1}, "mean_difference": -0.056, "mean_absolute_difference_as_percent_of_the_mean_size": 0.7, "mean_absolute_difference_in_changes_between_members_as_percent_of_their_mean_size": 14.2}, "CCSD(T) against ωB97M-V": {"on_each_member's_sign": {"agree": 3, "disagree": 0}, "on_each_pair's_order": {"agree": 2, "disagree": 0, "too_close_to_tell": 1}, "mean_difference": 0.0467, "mean_absolute_difference_as_percent_of_the_mean_size": 0.9, "mean_absolute_difference_in_changes_between_members_as_percent_of_their_mean_size": 37.2}}}, {"quantity": "the adiabatic ionisation energy, in eV", "methods_and_checks": ["Single points in PySCF, in a triple-zeta basis with diffuse functions (quadruple zeta for CCSD(T)), on ωB97X-D3(BJ) structures, with a shared spin–orbit shift and, unless the value is vertical, zero-point energy. A member may never have been made. Each ion has the lowest form that any start reached. Other isomers weren't searched for, and may lie lower. The check that follows covers only the members that are marked as within it. On 23 measured adiabatic ionisation energies of transition metals' compounds (small oxides, carbonyls, Cp compounds and three monofluorides), ωB97M-V is off by a mean of 0.22 eV (2.9%), which passes the limit of 5% that was set beforehand, as do its trends."], "members": [{"member": "PtCpMe3 (X = Cp)", "ωB97M-V": 7.72, "PBE0-D3(BJ)": 7.57, "r²SCAN-D4": 7.45, "B2GP-PLYP-D3(BJ)": 7.63}, {"member": "Pt(MeCp)Me3 (X = MeCp, methylcyclopentadienyl)", "ωB97M-V": 7.54, "PBE0-D3(BJ)": 7.38, "r²SCAN-D4": 7.25, "B2GP-PLYP-D3(BJ)": 7.46}, {"member": "PtHMe3 (X = H)", "ωB97M-V": 7.77, "PBE0-D3(BJ)": 7.62, "r²SCAN-D4": 7.49, "B2GP-PLYP-D3(BJ)": 7.73, "CCSD(T)": 7.84}, {"member": "PtMe3(NH2) (X = NH2, amido)", "ωB97M-V": 7.64, "PBE0-D3(BJ)": 7.48, "r²SCAN-D4": 7.39, "B2GP-PLYP-D3(BJ)": 7.61, "CCSD(T)": 7.69}, {"member": "PtMe3(OH) (X = OH, hydroxo)", "note": "PtMe3(OH)⁺ has 1 stretched or broken Pt–C bond (3.28 Å) and 1 new C–C contact at a bonding distance (1.52 Å). So this value isn't comparable with an intact ion's.", "ωB97M-V": 7.73, "PBE0-D3(BJ)": 7.66, "r²SCAN-D4": 7.76, "B2GP-PLYP-D3(BJ)": 7.94, "CCSD(T)": 7.95}], "agreement": {"margin": 0.05, "all methods": {"on_each_member's_sign": {"agree": 5, "disagree": 0}, "on_each_pair's_order": {"agree": 6, "disagree": 0, "too_close_to_tell": 4}}, "PBE0-D3(BJ) against ωB97M-V": {"on_each_member's_sign": {"agree": 5, "disagree": 0}, "on_each_pair's_order": {"agree": 7, "disagree": 0, "too_close_to_tell": 3}, "mean_difference": -0.138, "mean_absolute_difference_as_percent_of_the_mean_size": 1.8, "mean_absolute_difference_in_changes_between_members_as_percent_of_their_mean_size": 34.5}, "r²SCAN-D4 against ωB97M-V": {"on_each_member's_sign": {"agree": 5, "disagree": 0}, "on_each_pair's_order": {"agree": 7, "disagree": 0, "too_close_to_tell": 3}, "mean_difference": -0.212, "mean_absolute_difference_as_percent_of_the_mean_size": 2.9, "mean_absolute_difference_in_changes_between_members_as_percent_of_their_mean_size": 121.8}, "B2GP-PLYP-D3(BJ) against ωB97M-V": {"on_each_member's_sign": {"agree": 5, "disagree": 0}, "on_each_pair's_order": {"agree": 6, "disagree": 0, "too_close_to_tell": 4}, "mean_difference": -0.006, "mean_absolute_difference_as_percent_of_the_mean_size": 1.2, "mean_absolute_difference_in_changes_between_members_as_percent_of_their_mean_size": 118.2}, "CCSD(T) against ωB97M-V": {"on_each_member's_sign": {"agree": 3, "disagree": 0}, "on_each_pair's_order": {"agree": 2, "disagree": 0, "too_close_to_tell": 1}, "mean_difference": 0.113, "mean_absolute_difference_as_percent_of_the_mean_size": 1.5, "mean_absolute_difference_in_changes_between_members_as_percent_of_their_mean_size": 130.8}}}, {"quantity": "the adiabatic electron affinity, in eV", "methods_and_checks": ["Single points in PySCF, in a triple-zeta basis with diffuse functions (quadruple zeta for CCSD(T)), on ωB97X-D3(BJ) structures, with a shared spin–orbit shift and, unless the value is vertical, zero-point energy. A member may never have been made. Each ion has the lowest form that any start reached. Other isomers weren't searched for, and may lie lower. The check that follows covers only the members that are marked as within it. On 36 measured adiabatic electron affinities of transition metals' compounds (mostly oxides and carbonyls, with only two halides), ωB97M-V is off by a mean of 0.20 eV (9.8%), which passes the limit of 12% that was set beforehand, as do its trends."], "members": [{"member": "PtCpMe3 (X = Cp)", "note": "PtCpMe3⁻ has 3 stretched or broken Pt–C bonds (2.99, 3.72, 3.75 Å). So this value isn't comparable with an intact ion's.", "ωB97M-V": 0.3, "PBE0-D3(BJ)": 0.31, "r²SCAN-D4": 0.42, "B2GP-PLYP-D3(BJ)": 0.17}, {"member": "Pt(MeCp)Me3 (X = MeCp, methylcyclopentadienyl)", "note": "Pt(MeCp)Me3⁻ has 3 stretched or broken Pt–C bonds (3.01, 3.76, 3.78 Å). So this value isn't comparable with an intact ion's.", "ωB97M-V": 0.23, "PBE0-D3(BJ)": 0.24, "r²SCAN-D4": 0.35, "B2GP-PLYP-D3(BJ)": 0.08}, {"member": "PtHMe3 (X = H)", "ωB97M-V": 1.62, "PBE0-D3(BJ)": 1.5, "r²SCAN-D4": 1.5, "B2GP-PLYP-D3(BJ)": 1.41, "CCSD(T)": 1.54}, {"member": "PtMe3(NH2) (X = NH2, amido)", "ωB97M-V": 1.56, "PBE0-D3(BJ)": 1.44, "r²SCAN-D4": 1.43, "B2GP-PLYP-D3(BJ)": 1.3, "CCSD(T)": 1.46}, {"member": "PtMe3(OH) (X = OH, hydroxo)", "note": "PtMe3(OH)⁻ has 2 stretched or broken Pt–C bonds (3.87, 3.94 Å) and 1 new C–C contact at a bonding distance (1.53 Å). Without the long bonds, its pieces are CH4OPt (Hirshfeld charge -0.91) and C2H6 (Hirshfeld charge -0.09). So this value isn't comparable with an intact ion's.", "ωB97M-V": 1.87, "PBE0-D3(BJ)": 1.7, "r²SCAN-D4": 1.5, "B2GP-PLYP-D3(BJ)": 1.56, "CCSD(T)": 1.75}], "agreement": {"margin": 0.05, "all methods": {"on_each_member's_sign": {"agree": 5, "disagree": 0}, "on_each_pair's_order": {"agree": 9, "disagree": 0, "too_close_to_tell": 1}}, "PBE0-D3(BJ) against ωB97M-V": {"on_each_member's_sign": {"agree": 5, "disagree": 0}, "on_each_pair's_order": {"agree": 10, "disagree": 0}, "mean_difference": -0.078, "mean_absolute_difference_as_percent_of_the_mean_size": 7.7, "mean_absolute_difference_in_changes_between_members_as_percent_of_their_mean_size": 10.7}, "r²SCAN-D4 against ωB97M-V": {"on_each_member's_sign": {"agree": 5, "disagree": 0}, "on_each_pair's_order": {"agree": 9, "disagree": 0, "too_close_to_tell": 1}, "mean_difference": -0.076, "mean_absolute_difference_as_percent_of_the_mean_size": 15.4, "mean_absolute_difference_in_changes_between_members_as_percent_of_their_mean_size": 26.7}, "B2GP-PLYP-D3(BJ) against ωB97M-V": {"on_each_member's_sign": {"agree": 5, "disagree": 0}, "on_each_pair's_order": {"agree": 10, "disagree": 0}, "mean_difference": -0.212, "mean_absolute_difference_as_percent_of_the_mean_size": 19.0, "mean_absolute_difference_in_changes_between_members_as_percent_of_their_mean_size": 10.2}, "CCSD(T) against ωB97M-V": {"on_each_member's_sign": {"agree": 3, "disagree": 0}, "on_each_pair's_order": {"agree": 3, "disagree": 0}, "mean_difference": -0.1, "mean_absolute_difference_as_percent_of_the_mean_size": 5.9, "mean_absolute_difference_in_changes_between_members_as_percent_of_their_mean_size": 12.9}}}, {"quantity": "the peak of the total cross section for ionisation by electrons, in Å²", "methods_and_checks": ["The binary-encounter-Bethe (BEB) model, on PySCF's Hartree–Fock orbitals with its threshold moved to DFT's ionisation energy, or on G₀W₀'s levels from ωB97X-D3(BJ). Both have core potentials beyond Ne. On 1 measured peak cross section of a transition metal's compound, BEB on Hartree–Fock's levels is off by 0.30 Å² (2.0%), but that is too few to judge."], "members": [{"member": "PtCpMe3 (X = Cp)", "BEB on Hartree–Fock's levels": 25.8, "BEB on G₀W₀'s levels": 30.1}, {"member": "Pt(MeCp)Me3 (X = MeCp, methylcyclopentadienyl)", "BEB on Hartree–Fock's levels": 28.3, "BEB on G₀W₀'s levels": 33.1}, {"member": "PtHMe3 (X = H)", "BEB on Hartree–Fock's levels": 15.4, "BEB on G₀W₀'s levels": 18.0}, {"member": "PtMe3(NH2) (X = NH2, amido)", "BEB on Hartree–Fock's levels": 17.7, "BEB on G₀W₀'s levels": 20.8}, {"member": "PtMe3(OH) (X = OH, hydroxo)", "BEB on Hartree–Fock's levels": 16.4, "BEB on G₀W₀'s levels": 19.4}], "agreement": {"BEB on G₀W₀'s levels against BEB on Hartree–Fock's levels": {"on_each_member's_sign": {"agree": 5, "disagree": 0}, "on_each_pair's_order": {"agree": 10, "disagree": 0}, "mean_difference": 3.56, "mean_absolute_difference_as_percent_of_the_mean_size": 17.2, "mean_absolute_difference_in_changes_between_members_as_percent_of_their_mean_size": 16.2}}}, {"quantity": "the mean static electronic polarisability, in Å³", "methods_and_checks": ["ωB97M-V without its VV10 term, in PySCF, with all electrons in x2c-TZVPPall and diffuse functions. The polarisability is the electronic part alone, from the dipole in small static fields. The check that follows covers only the members that are marked as within it. On 16 measured polarisabilities (of hydrides, halides, three metallocenes and OsO4), ωB97M-V is off by a mean of 0.31 Å³ (3.6%), which passes the limit of 6% that was set beforehand, as do its trends."], "members": [{"member": "PtCpMe3 (X = Cp)", "ωB97M-V": 19.8}, {"member": "Pt(MeCp)Me3 (X = MeCp, methylcyclopentadienyl)", "ωB97M-V": 21.7}, {"member": "PtHMe3 (X = H)", "ωB97M-V": 12.7}, {"member": "PtMe3(NH2) (X = NH2, amido)", "ωB97M-V": 14.0}, {"member": "PtMe3(OH) (X = OH, hydroxo)", "ωB97M-V": 12.7}]}]}